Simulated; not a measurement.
{"formula": "Y2Rh3CuSi4", "space_group": "P-4m2", "property": "band gap", "method": {"name": "HSE06, without phonons or spin–orbit coupling", "program": "dft", "known_error": "In our tests HSE06 closed several narrow gaps, of up to 0.3 eV, and an optical one of 0.75 eV. A zero can also be false where the real crystal has a lower symmetry."}, "structure": {"cell": {"a": 4.069, "c": 9.868}, "sites": [["Y", "2g", 0, 0.5, 0.2527], ["Rh", "1a", 0, 0, 0], ["Rh", "2g", 0, 0.5, 0.6274], ["Cu", "1b", 0.5, 0.5, 0], ["Si", "1c", 0.5, 0.5, 0.5], ["Si", "1d", 0, 0, 0.5], ["Si", "2g", 0, 0.5, 0.8675]], "relaxed_in": "r²SCAN", "starting_structure": "a calculated one from the Alexandria database"}, "values": {"band_gap_eV": 0.0}, "ground_state": {"method": "r²SCAN", "program": "dft", "energy_above_hull_meV_per_atom": 104, "band_gap_eV": 0.0, "magnetic_order": "none"}, "run_times": {"this_property": ["HSE06 single point with band energies (10 atoms, 147 k-points, bands at 7 k-points): 34 s on 16 vCPUs (AMD EPYC)."]}}